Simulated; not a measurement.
{"formula": "CaNi2Al9", "space_group": "I4_1/amd", "property": "plasma frequency and Fermi velocity", "method": {"name": "r²SCAN", "program": "The DFT code and BoltzTraP2 26.3.1", "known_error": "In our tests on 28 metals, its plasma frequencies missed the measured ones by 13% in the median and were mostly too high, most of all in the magnets Fe and FeSn, at 1.7 and 2.6 times the measured."}, "notes": ["BoltzTraP2 interpolated the bands from 2615 irreducible k-points. The sums over the Fermi surface are at 300 K, without spin–orbit coupling. The plasma frequency is Drude's, unscreened. All electrons are taken to have one mean free path λ, which isn't calculated. Correlations that make electrons heavier are left out."], "values": {"plasma_frequency_eV": 3.19, "rms_fermi_velocity_1e5_m_per_s": 4.36, "resistivity_times_mean_free_path_1e-16_ohm_m2": 23.3, "lowest_plasma_frequency_eV": 2.98, "highest_plasma_frequency_eV": 3.56, "resistivity_times_mean_free_path_along_best_axis_1e-16_ohm_m2": 18.8, "resistivity_times_mean_free_path_along_worst_axis_1e-16_ohm_m2": 26.4}, "structure": {"origin_choice": 2, "cell": {"a": 10.607, "c": 6.811}, "sites": [["Ca", "4a", 0, 0.75, 0.125], ["Ni", "8d", 0, 0, 0.5], ["Al", "4b", 0, 0.25, 0.375], ["Al", "32i", 0.1223, 0.053, 0.1878]], "relaxed_in": "r²SCAN", "starting_structure": "a calculated one from the Alexandria database"}, "ground_state": {"method": "r²SCAN", "program": "dft", "energy_above_hull_meV_per_atom": 33, "magnetic_order": "none"}, "notes_on_the_results": {"notes": ["The plasma frequency is 2.98 eV in the ab plane and 3.56 along c, with a root mean square of 3.19. On their own k-mesh, these sums have 0.33 states per eV and atom at the Fermi level.", "The resistivity times λ is 26.4 × 10⁻¹⁶ Ω m² in the ab plane and 18.8 along c, with a harmonic mean of 23.3.", "The remaining notes are on the crystal's structure and ground state.", "Another structure of this formula, one built by analogy with a form of CaCo₂Al₉, in space group P6/mmm, lies 24 meV per atom below the crystal."]}, "run_times": {"this_property": ["r²SCAN single point with band energies, 13 runs (24 atoms, 160 k-points): from 8 s (bands at 29 k-points) to 61 s (bands at 872 k-points) on 16 vCPUs, summing to 8.0 min.", "BoltzTraP2, band interpolation and Boltzmann transport, 6 runs (24 atoms, 9 bands): from 2 s (29 irreducible k-points) to 47 s (2,615 irreducible k-points) on 4 vCPUs (Intel Xeon), summing to 68 s.", "Together these used 2.2 vCPU-hours."]}}